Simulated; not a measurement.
{"formula": "La8RuRh2Ir", "space_group": "P2/m", "property": "relaxed structure and formation energy", "method": {"name": "r²SCAN", "program": "dft", "known_error": "On alloys and other crystals with few anions or none in our tests, it missed measured formation enthalpies by 0.05 eV per atom and volumes by 1.5% on average. Its competing phases and elements may have used any of our builds. Put on one zero, their energies agreed within 0.13 meV per atom in nine of ten, but about one magnetic run in fifty ended in another state."}, "notes": ["A learned potential took the relaxation's first steps, and DFT finished it. No distortion of lower symmetry was looked for, except any that an order of spins or orbitals brings, so the crystal may be unstable against one.", "The values with spin–orbit coupling rest on a further run, with no atom moved. All the others leave it out.", "The hull is built from a list of measured and predicted phases of these elements, in the same method. Most of those were relaxed by a learned potential and then loosely by DFT, which in a few left the potential's cell as it was.", "In our tests the cohesive energies of 22 transition metals missed by 0.4 eV per atom on average, and a compound carries its elements' errors in proportion.", "The states at the Fermi level are averaged over about 0.1 eV.", "A label such as La1 counts that element's sites, in the structure's order.", "The formation energy is relative to double hcp La, hcp Ru, fcc Rh and fcc Ir.", "Our list of phases has no other structure of this formula, so none was compared."], "structure": {"cell": {"a": 6.762, "b": 8.583, "c": 6.801, "beta": 90.48}, "sites": [["La", "2m", 0.276, 0, 0.3257], ["La", "2n", 0.2799, 0.5, 0.3282], ["La", "4o", 0.2155, 0.2468, 0.8277], ["Ru", "1a", 0, 0, 0], ["Rh", "2l", 0.5, 0.2499, 0.5], ["Ir", "1b", 0, 0.5, 0]], "relaxed_in": "r²SCAN", "before_relaxation": {"source": "a calculated one from the Alexandria database", "space_group": "P2/m", "cell": {"a": 6.739, "b": 8.57, "c": 6.839, "beta": 90.37}, "sites": [["La", "2m", 0.2673, 0, 0.3296], ["La", "2n", 0.2718, 0.5, 0.3315], ["La", "4o", 0.2237, 0.2468, 0.8313], ["Ru", "1a", 0, 0, 0], ["Rh", "2l", 0.5, 0.2497, 0.5], ["Ir", "1b", 0, 0.5, 0]]}}, "values": {"formation_energy_eV_per_atom": -0.541, "energy_above_hull_meV_per_atom": 18, "cohesive_energy_eV_per_atom": 5.19, "band_gap_eV": 0.0, "states_at_fermi_level_per_eV_per_atom": 0.77, "unenhanced_sommerfeld_coefficient_mJ_per_K2_per_mol_of_atoms": 1.82, "density_g_per_cm3": 6.78, "volume_Å3_per_atom": 32.89, "magnetic_order": "none", "formation_energy_with_spin_orbit_eV_per_atom": -0.532, "band_gap_with_spin_orbit_eV": 0.0, "states_at_fermi_level_with_spin_orbit_per_eV_per_atom": 0.78, "dimensions_of_bonding": 3, "is_polar": false, "nearest_neighbours_Å": {"La–Ru": 2.83, "La–Rh": 2.86, "La–Ir": 2.87}, "neighbours": {"La1": "2 Rh at 2.88 Å, 1 Ru at 2.88 Å and 9 La at 3.83 to 4.18 Å", "La2": "2 Rh at 2.86 Å, 1 Ir at 2.91 Å and 1 La at 3.77 Å", "La3": "1 Ru at 2.83 Å, 1 Ir at 2.87 Å, 1 Rh at 2.96 Å and 10 La at 3.76 to 4.24 Å", "Ru": "6 La (4 at 2.83 and 2 at 2.88 Å) [octahedron, angles 83 to 97°]", "Rh": "6 La (2 at 2.86, 2 at 2.88 and 2 at 2.96 Å) [octahedron, angles 83 to 97°]", "Ir": "6 La (4 at 2.87 and 2 at 2.91 Å) [octahedron, angles 82 to 98°]"}, "lowest_mixture_of_other_formulas": [{"formula": "La5Rh3", "space_group": "P-1", "share_of_atoms": 0.333, "formation_energy_eV_per_atom": -0.67, "structure_is_from": "Alexandria"}, {"formula": "La7Ir3", "space_group": "P6_3mc", "share_of_atoms": 0.278, "formation_energy_eV_per_atom": -0.635, "structure_is_from": "the Materials Project"}, {"formula": "La2Ru", "space_group": "Pnma", "share_of_atoms": 0.25, "formation_energy_eV_per_atom": -0.319, "structure_is_from": "OQMD"}, {"formula": "La7Rh3", "space_group": "P6_3mc", "share_of_atoms": 0.139, "formation_energy_eV_per_atom": -0.572, "structure_is_from": "the Materials Project"}], "energy_above_that_mixture_meV_per_atom": 18}, "notes_on_the_results": {"notes": ["No lower state came from starting with parallel or opposed spins."]}, "run_times": {"relaxation_and_ground_state": ["The learned potential PET-MAD, first guess at the structure, which DFT may not use (12 atoms): 15 s on 4 vCPUs (Intel Xeon).", "r²SCAN single point, 2 runs (12 atoms): 24 s (90 k-points, light settings) and 67 s (36 k-points, spin-polarised) on 4 vCPUs (AMD EPYC).", "r²SCAN single point, 18 runs (12 atoms): from 11 s to 32 s (both of those: 90 k-points, spin-polarised, light settings) on 16 vCPUs, summing to 6.3 min.", "r²SCAN relaxation (12 atoms, 96 k-points, 6 steps): 24 s on 16 vCPUs (AMD EPYC).", "r²SCAN single point with band energies (12 atoms, 108 k-points, bands at 180 k-points): 30 s on 16 vCPUs (AMD EPYC).", "r²SCAN single point with density of states (12 atoms, 54 k-points, 432-point k-mesh for the density of states): 19 s on 16 vCPUs (AMD EPYC).", "r²SCAN+SOC single point with density of states (12 atoms, 54 k-points, 432-point k-mesh for the density of states): 98 s on 16 vCPUs (AMD EPYC).", "Together these used 2.6 vCPU-hours."]}}